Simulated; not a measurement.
{"formula": "TlCaVS4", "space_group": "P2_1/m", "property": "band gap", "method": {"name": "HSE06, without phonons or spin–orbit coupling, but for the values that name the coupling", "program": "dft", "known_error": "We have no test on such crystals, and in our tests on other compounds of early transition metals HSE06 was usually wider than the measured gap, mostly an edge of absorption, by 0.4 to 1.0 eV."}, "notes": ["HSE06's band edges were sought on its k-mesh, at points where the ground state's bands lie at or near their edges, and where its own levels pointed to a narrower gap. So a place that symmetry doesn't fix is usually taken from those bands, and is only rough.", "The change that spin–orbit coupling makes to the gap is from HSE06 made self-consistent with it.", "Coordinates of k are in the reciprocal axes of the conventional cell."], "structure": {"cell": {"a": 6.504, "b": 6.562, "c": 8.555, "beta": 107.92}, "sites": [["Tl", "2e", 0.2289, 0.25, 0.4342], ["Ca", "2e", 0.2676, 0.25, 0.9509], ["V", "2e", 0.7106, 0.25, 0.8183], ["S", "2e", 0.9024, 0.25, 0.0697], ["S", "2e", 0.9074, 0.25, 0.6587], ["S", "4f", 0.5049, 0.0059, 0.2289]], "relaxed_in": "r²SCAN+rVV10", "starting_structure": "a calculated one from the Alexandria database"}, "values": {"band_gap_eV": 2.28, "gap_type": "indirect", "valence_top_at": "near k = (0.24, 0, −0.03)", "conduction_bottom_at": "Γ", "least_direct_gap_eV": 2.31, "least_direct_gap_at": "Γ", "band_gap_with_spin_orbit_eV": 2.27, "least_direct_gap_with_spin_orbit_eV": 2.31}, "ground_state": {"method": "r²SCAN+rVV10", "program": "dft", "energy_above_hull_meV_per_atom": 37, "band_gap_eV": 1.57, "band_gap_with_spin_orbit_eV": 1.57, "magnetic_order": "none"}, "notes_on_the_results": {"notes": ["At their nearest, the two edges' k-points lie 0.24 Å⁻¹ apart."]}, "run_times": {"this_property": ["HSE06 single point with band energies, 2 runs (14 atoms): 11 s (12 k-points, bands at 1 k-point) and 28 s (30 k-points, bands at 8 k-points) on 16 vCPUs (Intel Xeon).", "HSE06+SOC single point with band energies (14 atoms, 12 k-points, bands at 1 k-point): 81 s on 16 vCPUs (Intel Xeon).", "Together these used 32 vCPU-minutes."]}}